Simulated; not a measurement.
{"formula": "AgZnPO4", "space_group": "P2_1/c", "property": "pair of antisites", "of": {"defect": "Ag and Zn on each other's sites", "charge": 0}, "method": {"name": "r²SCAN supercell, relaxed in a fixed cell", "program": "dft", "known_error": "It wasn't checked against measurement; in our tests larger cells changed it by up to 0.52 eV, and may change it by more where the two atoms aren't neighbours or leave their sites."}, "notes": ["Two nearby atoms of unlike elements, from among Ag and Zn, were exchanged in a supercell of 112 atoms that repeats every 12.5 Å, and all atoms were relaxed in the fixed cell.", "Only the neutral defect was calculated, though in a crystal with a gap a charged one may cost less.", "The remaining notes are on the crystal's structure and ground state.", "r²SCAN puts Cu's and Ag's filled d levels too high, so such a compound's gap is typically 0.8 to 1.5 eV too narrow, and can close."], "values": {"energy_to_exchange_two_nearby_atoms_eV": 1.33}, "structure": {"cell": {"a": 5.119, "b": 10.447, "c": 8.871, "beta": 124.08}, "sites": [["Ag", "4e", 0.1705, 0.1058, 0.4843], ["Zn", "4e", 0.3429, 0.6579, 0.5262], ["P", "4e", 0.3853, 0.1059, 0.2066], ["O", "4e", 0.0709, 0.1221, 0.1905], ["O", "4e", 0.3509, 0.671, 0.1155], ["O", "4e", 0.351, 0.1645, 0.0377], ["O", "4e", 0.4771, 0.5371, 0.7237]], "relaxed_in": "r²SCAN", "starting_structure": "a measured one from the Crystallography Open Database"}, "ground_state": {"method": "r²SCAN", "program": "dft", "energy_above_hull_meV_per_atom": 0, "magnetic_order": "none"}, "notes_on_the_results": {"notes": ["The cheapest pair is Ag–Zn (3.57 Å), whose exchange takes 1.33 eV.", "The mean distance to the atoms that were nearest to each site goes from 2.39 to 2.01 Å with Zn on Ag's site (4 O) and from 1.94 to 2.34 Å with Ag on Zn's site (4 O, which end at 2.16 to 2.55 Å). The distances that shorten by 0.4 Å or more, to under 3.6 Å, are 1 O–Zn from 2.39 to 1.94 Å, 1 Ag–Ag from 3.64 to 3.03 Å, 1 O–Zn from 2.52 to 1.99 Å, 1 Ag–Zn from 3.81 to 3.35 Å, 1 Ag–O from 3.76 to 3.22 Å, 1 O–O from 3.59 to 3.04 Å and 3 more, which may include new bonds. In all, 1 Ag and 1 O move by 0.6 to 0.8 Å.", "The crystal's gap in r²SCAN is 2.26 eV, and the swap leaves 2.0 electrons in it, about 0.4 eV above the valence band.", "One Ag lies 7.3 Å away, about as far as the supercell reaches, yet its bond to one O, which is 5.3 Å from the defect, goes from 2.37 to 2.50 Å. So the distortion may be that of the defect and its copies together, and a lone one's may differ. A learned potential (PET-OMat) gave DFT its first guesses, and found no other low minimum by pushing the atoms around this pair, leaving aside any in which it goes back. Also relaxed: Ag–Zn (3.64 Å), 0.03 eV higher; Ag–Zn (3.55 Å), 0.07 eV higher; Ag–Zn (3.79 Å), 0.09 eV higher.", "The remaining notes are on the crystal's structure and ground state.", "An estimate puts this formula's other structure higher. It rests on a stored DFT result in the DFT code's r²SCAN+rVV10, shifted by a fit to the scale of the DFT code's r²SCAN. Only the shift depends on a structure that a learned potential relaxed."]}, "run_times": {"this_property": ["The learned potential PET-OMat, relaxations of a supercell with an antisite pair (112 atoms, 4 defect positions): 4.2 min on 16 vCPUs (AMD EPYC).", "r²SCAN relaxation in a fixed cell, 5 runs (112 atoms, 4 k-points): from 37 s (6 steps) to 51 s (7 steps) on 16 vCPUs (Intel Xeon), summing to 3.5 min.", "r²SCAN single point, 13 runs: from 14 s (28 atoms, 64 k-points) to 1.8 min (112 atoms, 16 k-points) on 16 vCPUs, summing to 13 min.", "r²SCAN single point (28 atoms, 16 k-points): 20 s on 4 vCPUs (Intel Xeon).", "Together these used 5.6 vCPU-hours.", "Its runs, timed or not, include those on the perfect crystal."]}}